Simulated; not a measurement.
{"formula": "RbNaTeCl6", "space_group": "P312", "property": "spin–orbit splittings at the band edges", "method": {"name": "r²SCAN with spin–orbit coupling", "program": "dft", "known_error": "In our tests on 11 semiconductors with no atom heavier than tellurium, r²SCAN's split-off energies were typically 5% under the measured ones (in Carrier and Wei, arXiv:cond-mat/0403409), while its gaps are usually too narrow, and its spin splittings have had only one test against measurement (Sakano et al., arXiv:1205.3005)."}, "notes": ["The bands, and so the gap, were made self-consistent with spin–orbit coupling, with no atom moved.", "Coordinates of k are in the reciprocal axes of the conventional cell.", "The remaining notes are on the crystal's structure and ground state.", "The gap of a halide in r²SCAN+rVV10 is typically 25 to 35% too narrow, by our tests.", "With spin–orbit coupling a gap in r²SCAN+rVV10 is usually too narrow, so it needn't be nearer the real one than the gap without."], "values": {"r²SCAN_gap_without_the_coupling_eV": 3.35, "r²SCAN_gap_with_the_coupling_eV": 2.99, "valence_top_at": "A", "conduction_bottom_at": "near k = (0.33, 0.33, 0.25)", "valence_spin_splitting_meV": 0, "valence_spin_splitting_coefficient_α_eV_Å": "under 0.05", "conduction_spin_splitting_meV": 190}, "structure": {"cell": {"a": 6.961, "c": 6.872}, "sites": [["Rb", "1a", 0, 0, 0], ["Na", "1d", "1/3", "2/3", 0.5], ["Te", "1f", "2/3", "1/3", 0.5], ["Cl", "6l", 0.3816, 0.0225, 0.7163]], "relaxed_in": "r²SCAN+rVV10", "starting_structure": "a calculated one from the Alexandria database"}, "ground_state": {"method": "r²SCAN+rVV10", "program": "dft", "energy_above_hull_meV_per_atom": 42, "magnetic_order": "none"}, "notes_on_the_results": {"notes": ["Without the coupling, neither edge is a threefold level that lies clear of the other bands, so no split-off energy is given.", "Spins at the valence edge: the band's two branches lie within 1 meV of each other. Near A they have no splitting that is linear in k, or one with a coefficient under 0.05 eV Å. The fit gives about 0.015, which is too small to be resolved here.", "Spins at the conduction edge: the band's two branches lie 192 meV apart, with their spins along [0 0 1]. The edge is a valley away from the k-points at which time reversal makes them meet, so it has no linear coefficient. Of such points the band comes nearest to the edge at A, 100 meV higher, near which its branches part by 2αk, with α of 0.17 eV Å along [0 0 1] and 0.14 across it."]}, "run_times": {"this_property": ["r²SCAN single point, 2 runs (9 atoms): 6 s (4×4×4 k-mesh) and 11 s (150 k-points) on 4 vCPUs.", "r²SCAN single point with band energies, 3 runs (9 atoms, 4×4×4 k-mesh): from 9 s (bands at 12 k-points) to 15 s (bands at 22 k-points) on 4 vCPUs, summing to 37 s.", "r²SCAN+SOC single point with band energies (9 atoms, 4×4×4 k-mesh, with a search for the band edges over many further k-points): 29 s on 16 vCPUs (Intel Xeon).", "Together these used 11 vCPU-minutes."]}}